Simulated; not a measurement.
{"formula": "Ba2In2O5", "space_group": "Pmm2", "property": "Raman spectrum", "method": {"name": "harmonic modes at Γ, from force constants, Born charges and Raman tensors by perturbation theory in r²SCAN, with Placzek's formula for a powder's areas at 532 nm and 300 K, off resonance", "program": "The DFT code, with our own scripts for the modes, their symmetries and their areas", "known_error": "In our tests on 40 insulators, half of 110 measured Raman lines were met within 1.4%, and nine in ten within 7%; the line of largest area was the one that is measured strongest in 8 of 10 crystals (whose spectra we took from memory), and no efficiency was set against a measured one."}, "notes": ["Strongest means of largest area. Widths aren't calculated, and a narrow line may stand taller.", "Only a few kinds of bond are examined in naming a mode's motion, so it may also stretch others.", "Stability away from Γ wasn't calculated.", "The remaining notes are on the crystal's structure and ground state.", "The gap of an oxide of Zn, Cd, In or tetravalent Sn in r²SCAN is often half the real one."], "caution": "Some of these results are doubtful; see the notes after them.", "structure": {"cell": {"a": 4.12, "b": 8.627, "c": 4.253}, "sites": [["Ba", "2g", 0, 0.2176, 0], ["In", "1c", 0.5, 0, 0.4905], ["In", "1d", 0.5, 0.5, 0.5727], ["O", "1a", 0, 0, 0.5058], ["O", "1b", 0, 0.5, 0.7631], ["O", "1c", 0.5, 0, 0.9905], ["O", "2h", 0.5, 0.2723, 0.4477]], "relaxed_in": "r²SCAN", "starting_structure": "a calculated one from the Alexandria database"}, "values": {"lines_allowed_by_symmetry": 24, "strongest_line_cm-1": 584, "strongest_line_percent_of_area": 55, "strongest_line_efficiency_1e-9_per_cm_per_sr": 670, "total_efficiency_1e-9_per_cm_per_sr": 1200, "lines": [{"frequency_cm-1": 81, "symmetry": "B2", "area_percent_of_strongest": "<1", "kinetic_energy_and_motion": "Ba 98%"}, {"frequency_cm-1": 86, "symmetry": "A1", "area_percent_of_strongest": 2, "kinetic_energy_and_motion": "In 60%, Ba 26%"}, {"frequency_cm-1": 92, "symmetry": "A2", "area_percent_of_strongest": "<1", "kinetic_energy_and_motion": "Ba 100%"}, {"frequency_cm-1": 94, "symmetry": "B1", "area_percent_of_strongest": "<1", "kinetic_energy_and_motion": "In 73%, Ba 17%"}, {"frequency_cm-1": 116, "symmetry": "B2", "area_percent_of_strongest": "<1", "kinetic_energy_and_motion": "In 78%, Ba 19%"}, {"frequency_cm-1": 132, "symmetry": "A1", "area_percent_of_strongest": 3, "kinetic_energy_and_motion": "In 51%, Ba 29%, O 20%"}, {"frequency_cm-1": 141, "symmetry": "B1", "area_percent_of_strongest": "<1", "kinetic_energy_and_motion": "In 53%, Ba 35%"}, {"frequency_cm-1": 152, "symmetry": "B2", "area_percent_of_strongest": 3, "kinetic_energy_and_motion": "O 96%"}, {"frequency_cm-1": 157, "symmetry": "A1", "area_percent_of_strongest": "<1", "kinetic_energy_and_motion": "Ba 92%"}, {"frequency_cm-1": 162, "symmetry": "B2", "area_percent_of_strongest": "<1", "kinetic_energy_and_motion": "In 54%, Ba 29%, O 16%"}, {"frequency_cm-1": 190, "symmetry": "A1", "area_percent_of_strongest": 7, "kinetic_energy_and_motion": "O 79%, In 17%"}, {"frequency_cm-1": 201, "symmetry": "B1", "area_percent_of_strongest": 2, "kinetic_energy_and_motion": "O 85%"}, {"frequency_cm-1": 215, "symmetry": "B2", "area_percent_of_strongest": 1, "kinetic_energy_and_motion": "O 99%"}, {"frequency_cm-1": 217, "symmetry": "A2", "area_percent_of_strongest": 4, "kinetic_energy_and_motion": "O 100%"}, {"frequency_cm-1": 235, "symmetry": "A1", "area_percent_of_strongest": 2, "kinetic_energy_and_motion": "O 89%"}, {"frequency_cm-1": 240, "symmetry": "A1", "area_percent_of_strongest": 5, "kinetic_energy_and_motion": "O 90%"}, {"frequency_cm-1": 272, "symmetry": "B1", "area_percent_of_strongest": "<1", "kinetic_energy_and_motion": "O 91%"}, {"frequency_cm-1": 276, "symmetry": "B2", "area_percent_of_strongest": 1, "kinetic_energy_and_motion": "O 88%"}, {"frequency_cm-1": 366, "symmetry": "B1", "area_percent_of_strongest": "<1", "kinetic_energy_and_motion": "O 97%; stretches In–O"}, {"frequency_cm-1": 392, "symmetry": "B2", "area_percent_of_strongest": 1, "kinetic_energy_and_motion": "O 98%"}, {"frequency_cm-1": 566, "symmetry": "B2", "area_percent_of_strongest": 10, "kinetic_energy_and_motion": "O 85%; stretches In–O"}, {"frequency_cm-1": 571, "symmetry": "A1", "area_percent_of_strongest": 35, "kinetic_energy_and_motion": "O 95%; stretches In–O"}, {"frequency_cm-1": 584, "symmetry": "A1", "area_percent_of_strongest": 100, "kinetic_energy_and_motion": "O 97%; stretches In–O"}, {"frequency_cm-1": 677, "symmetry": "B1", "area_percent_of_strongest": "<1", "kinetic_energy_and_motion": "O 92%; stretches In–O"}], "optical_modes_by_where_symmetry_allows_them": {"Raman": "2A2", "Raman and infrared": "8A1 + 6B1 + 8B2"}, "mean_electronic_permittivity": 4.39}, "ground_state": {"method": "r²SCAN", "program": "dft", "energy_above_hull_meV_per_atom": 60, "magnetic_order": "none"}, "notes_on_the_results": {"notes": ["In the vibration at 584 cm⁻¹, with the largest move of an atom taken as 0.1 Å, the first-order changes of length include −0.11 to +0.11 Å for In–O (2.03 to 2.36 Å long, and changing most at 2.13) and −0.02 to +0.03 Å for Ba–O (2.64 to 3.16 Å long, and changing most at 2.84).", "For the three strongest lines, the sites with at least 15% of the kinetic energy are: O4 (65%) and O3 (30%) in the A1 line at 584 cm⁻¹; O3 (60%) and O4 (33%) in the A1 line at 571 cm⁻¹; O4 (79%) in the B2 line at 566 cm⁻¹. An element's sites are numbered in the structure's order.", "With a least direct gap of only 1.93 eV in r²SCAN, the Raman strengths are rough, and in our test a gap of 1.2 eV gave ZnO the wrong strongest line. They grow fast as a gap narrows, so any error in the gap shows in them, and a laser of 2.33 eV that is near the real gap, or above it, gives other strengths, by resonance.", "Polar modes are given at their transverse frequencies, with only the Raman area that is scattered within about 15 cm⁻¹ of those. Their longitudinal and oblique waves scatter at other frequencies, up to 713 cm⁻¹, and are left out of the lines, the total and the shares.", "The remaining notes are on the crystal's structure and ground state.", "Another structure of this formula, one from the Materials Project in space group Ima2, lies 59 meV per atom below the crystal."]}, "run_times": {"this_property": ["r²SCAN DFPT Γ-point phonons, permittivity and Born charges with their ground state (9 atoms, 100 k-points, further k-points of its own for the field's response): 29 s on 16 vCPUs (AMD EPYC).", "r²SCAN DFPT Raman tensors and χ⁽²⁾ with their ground state (9 atoms, 108 k-points, 256-point k-mesh for the density and further k-points of its own for the field's response): 2.3 min on 16 vCPUs (Intel Xeon).", "Together these used 45 vCPU-minutes."]}}